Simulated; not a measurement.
{"formula": "Ge3SiO8", "space_group": "P3_221", "property": "point defect", "of": {"defect": "interstitial Ge"}, "method": {"name": "r²SCAN supercell at one k-point, searched from several starting structures in PBEsol, corrected for its size, and set against HSE06's band edges, with the energies of the states that are stable or nearly so from a larger supercell of 144 atoms", "program": "VASP 6.6.1, with our DFT code for the band edges and the permittivity, and pydefect 0.10.1 for the correction", "known_error": "This sort of defect wasn't checked systematically, but donors' levels deeper than 0.1 eV were 0.4 eV from measured ones on average, and anion vacancies' 0.6 eV; formation energies were 0.5 eV off for Schottky and Frenkel pairs, nearly all in halides, and a like calculation of neutral oxygen vacancies was 0.8 eV off; those tests had no larger supercell."}, "notes": ["Charges from +4 to 0 were calculated, in a supercell of 72 atoms whose images lie 9.9 Å apart. There, at one mean-value k-point, away from Γ, VASP relaxed 77 defect structures with PBEsol, and then, with r²SCAN, the best at each charge that the defect held. A relaxation stops, often at its first step in the second functional, once it is predicted to gain under 4 meV more in the first or 8 meV in the second, and that gain is counted. One that runs out of steps may have up to 50 meV left. The size correction (after Kumagai and Oba) uses a static permittivity of 5.5 to 5.7 by axis.", "The remaining notes are on the crystal's structure and ground state.", "The gap in r²SCAN is typically 20 to 30% too narrow, by our tests."], "caution": "Some of these results are doubtful; see the notes after them.", "structure": {"cell": {"a": 9.944, "c": 5.6}, "sites": [["Ge", "3a", 0.2703, 0, "2/3"], ["Ge", "6c", 0.2274, 0.73, 0.0142], ["Si", "3a", 0.7774, 0, "2/3"], ["O", "6c", 0.0523, 0.7101, 0.109], ["O", "6c", 0.0579, 0.1987, 0.0944], ["O", "6c", 0.1476, 0.4494, 0.4339], ["O", "6c", 0.1943, 0.5485, 0.9233]], "relaxed_in": "r²SCAN", "starting_structure": "an ordered model of a disordered alloy, made by putting other elements into a structure from the Materials Project or the Crystallography Open Database and relaxing it with the learned potential PET-OMat"}, "values": {"host_band_gap_eV": 5.85, "stable_charges": [4, 3, 2, 0], "further_charges_may_be_stable": true, "transition_levels": [{"charges": "+4/+3", "above_valence_band_eV": 0.98, "below_conduction_band_eV": 4.87}, {"charges": "+3/+2", "above_valence_band_eV": 1.08, "below_conduction_band_eV": 4.77}, {"charges": "+2/0", "above_valence_band_eV": 3.24, "below_conduction_band_eV": 2.61}], "formation_energy_with_fermi_level_at_valence_band_top_eV": {"+4": -5.88, "+3": -4.91, "+2": -3.83, "+1": -0.52, "0": 2.65}, "formation_energy_with_fermi_level_in_mid_gap_eV": 2.03, "growth_for_these_energies": {"favours_the_defect": "most", "chemical_potentials_from_elements_at_0_K_eV": {"Ge": 0.0}, "in_equilibrium_with": ["the phases into which the crystal would decompose, in its place", "elemental Ge"]}, "opposite_growth": {"chemical_potentials_from_elements_at_0_K_eV": {"Ge": -3.25}, "in_equilibrium_with": ["the phases into which the crystal would decompose, in its place", "O₂ gas at 1000 K and 1 bar", "solid GeO₂ from the Materials Project"], "adds_to_formation_energy_eV": 3.25}, "unpaired_electrons": {"+4": 0, "+3": 1, "+2": 0, "0": 0}, "capture_of_a_carrier": {"charge_before": 0, "captures": "hole", "zero_phonon_line_eV": 3.16, "relaxation_energy_eV": 0.93, "mean_phonon_energy_meV": 64, "huang_rhys_factor": null, "classical_barrier_to_nonradiative_capture_eV": 1.35, "emission_peak_if_radiative_eV": 2.24, "emission_width_at_300_K_eV": 0.62}}, "ground_state": {"method": "r²SCAN", "program": "our DFT code", "energy_above_hull_meV_per_atom": 51, "magnetic_order": "none"}, "notes_on_the_results": {"notes": ["Aligned by the mean electrostatic potential, HSE06's valence-band top lies 0.86 eV below r²SCAN's, and its conduction-band bottom 0.37 eV above r²SCAN's, whose gap is 4.63 eV with the supercell's settings. Unless it is said below, a deep level stays put while those edges move, so its depth changes by that edge's shift.", "With r²SCAN, VASP also relaxed the states that are stable or nearly so in a larger supercell, of 144 atoms whose images lie 11.4 Å apart, and corrected them likewise. That changed their energies by +0.39 eV at +4, +0.20 eV at +3, +0.06 eV at +2, +0.02 eV at +1 and +0.07 eV at 0. The results include those changes, while the structures, the relaxation that follows a capture and any other state's energy are the first cell's. Counting from the valence-band top, the first cell alone gave (+4/+3) at 1.17 eV; (+3/+2) at 1.22 eV; (+2/0) at 3.23 eV. A still larger cell might move (+4/+3) and (+3/+2) by up to as much again, either way.", "The level (+2/0) takes more than one electron at once, but there the charge +1 lies 0.07 eV higher, so near that a negative U isn't shown.", "At a charge of +2, it has 6 O at 2.24 to 2.54 Å. At a charge of +3, with one unpaired electron and 41% of the atoms' spin on one Ge, it has 4 O at 1.81 to 2.15 Å, and one Ge atom has moved 1.4 Å away from it. At a charge of +4, it has 5 O at 1.79 to 1.98 Å, and one Ge atom has moved 1.3 Å away from it. At a charge of 0, it has 3 O at 1.79 to 2.00 Å, and one Ge atom has moved 1.7 Å away from it.", "These energies put the crystal 51 meV per atom above its competing phases of other formulas, so it is taken as level with them, which narrows the chemical potentials' range or fixes them.", "At a charge of 0 the defect can capture a hole from the valence-band top, which frees 3.16 eV. The atoms then move, by 7.3 amu^½ Å in mass-weighted distance, and give 0.93 eV to phonons, so the emission peaks at 2.24 eV. Of that relaxation, 0.34 eV is the correction for the cell's size, mostly for the ions' polarisation beyond it. The motion and its forces are only those within the cell. By the forces that set off that motion, the phonons' mean energy is 64 meV, and so the Huang–Rhys factor is 15. That makes the band 0.57 eV wide at half its height in the cold, and 0.62 eV at 300 K. The two states' parabolas cross 1.3 eV up, which is the classical barrier to capture without light. Any error in HSE06's gap passes into these energies. This capture is at the level (+1/0), 3.16 eV above the valence-band top and 2.69 eV below the conduction-band bottom. That isn't among the levels above, since the state at a charge of +1 misses being stable by 0.07 eV where it comes nearest. In that state, with one unpaired electron and 46% of the atoms' spin on one Ge, it has 3 O at 1.86 to 2.11 Å, and one Ge atom has moved 1.6 Å away from it. Stiff modes rule the phonons' mean energy, and far softer ones the atoms' motion, so that Huang–Rhys factor can't be trusted. The hole is taken from its band's edge, though by this method it first traps itself in this crystal, by 0.81 eV, which would lower the zero-phonon line by as much. In our tests in GaN, this method's emission peaks were 0.15 to 0.9 eV too low.", "At a charge of +2 and 0 at least one starting structure didn't settle, or rearranged the whole cell, and is left out. No run was made at a negative charge, since the search stops where PBEsol shows no level of the defect's own for more electrons, so such a state isn't ruled out.", "O₂ is taken as no richer than at 1000 K and 1 bar, and all else is at 0 K. With the Fermi level less than 1.91 eV above the valence-band top its energy is below zero, so it would form until it had pushed the Fermi level back. No growth is in equilibrium with so unstable a crystal. Its own atoms' chemical potentials are on average 0.05 eV higher than those that are used, and one element's may be many times that, which would shift the formation energies, but not the levels.", "The size correction reaches 5.6 eV in the first supercell, so the energy at a charge of +4, +3 and +2 is less sure. The charge +3 is stable by only 0.05 eV, which is within this method's error, so it may not be stable at all. Each charge's spin was chosen at a k-point that splits degenerate levels, and in PBEsol unless another came close there, so a higher one may be the true one. Only its likeliest places were calculated, so a lower one may have been missed. Only the nearest neighbours are listed, so longer bonds may be left out. HSE06 often makes so wide a gap too narrow, by a few tenths of an eV or, in the widest, by over 2 eV, so levels may lie further from one edge or both than is given, and one just inside the true gap may be missed. The edges' error also passes into the formation energies of charged states, and of those with a shallow or localised carrier."]}, "run_times": {"this_property": ["Our DFT code, r²SCAN single point (36 atoms, 36 k-points): 34 s on 4 vCPUs (Intel Xeon 6975P-C).", "Our DFT code, HSE06 single point with band energies (36 atoms, 16 k-points, bands at 2 k-points): 92 s on 16 vCPUs (AMD EPYC).", "Our DFT code, r²SCAN single point with band energies (36 atoms, 36 k-points, bands at 4 k-points): 26 s on 4 vCPUs (AMD EPYC).", "Our DFT code, r²SCAN DFPT Γ-point phonons, permittivity and Born charges with their ground state (36 atoms, 36 k-points, further k-points of its own for the field's response): 3.3 min on 16 vCPUs (AMD EPYC).", "pydefect, finite-size charge corrections, 64 runs: 1 to 5 s each on 4 vCPUs, summing to 2.7 min.", "Its runs, timed or not, include those on the perfect crystal, and any on an element, but not those behind its hull of competing phases."]}}